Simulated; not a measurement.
{"formula": "CaGaNbO5", "space_group": "C2/c", "property": "effective masses", "method": {"name": "r²SCAN without spin–orbit coupling or phonons, as the bare bands' conductivity masses, averaged over each edge's carriers at 300 K", "program": "The DFT code and BoltzTraP2 26.3.1", "known_error": "We have no test on bands as narrow as its holes', whose masses depend strongly on the functional, and whose real carriers often hop as small polarons, while in our tests the electrons' masses of 12 semiconductors were 8% off HSE06's."}, "notes": ["A carrier's mass is the harmonic mean over directions.", "The distance to the next band is the least at one k-point, among the states within 0.1 eV of the edge.", "Coordinates of k are in the reciprocal axes of the conventional cell.", "The remaining notes are on the crystal's structure and ground state.", "In a wide-gap oxide of Ti, V, Nb, Ta, Mo or W, the gap in r²SCAN is typically 0 to 15% below the measured edge of absorption, by our tests."], "structure": {"cell": {"a": 6.75, "b": 9.074, "c": 7.417, "beta": 114.17}, "sites": [["Ca", "4e", 0, 0.3299, 0.25], ["Ga", "4e", 0, 0.6841, 0.25], ["Nb", "4a", 0, 0, 0], ["O", "4e", 0, 0.0715, 0.25], ["O", "8f", 0.1066, 0.2025, 0.6058], ["O", "8f", 0.1934, 0.4464, 0.9195]], "relaxed_in": "r²SCAN", "starting_structure": "a calculated one from the Alexandria database"}, "values": {"electron_mass_mₑ": 1.0, "electron_masses_by_direction_mₑ": {"along c": 0.6, "normal to the bc plane": 1.4, "along b": 1.8}, "electron_density_of_states_mass_mₑ": 1.0, "effective_density_of_conduction_states_at_300_K_per_cm3": 2.7e+19, "conduction_bottom_at": "Γ", "distance_to_the_next_conduction_band_eV": 0.2, "hole_mass_mₑ": 3.1, "hole_masses_by_direction_mₑ": {"at 6° from [101]": 1.8, "at 12° from [10−1]": 3.6, "along b": 6.7}, "hole_density_of_states_mass_mₑ": 5.1, "effective_density_of_valence_states_at_300_K_per_cm3": 2.9e+20, "valence_top_at": "near k = (0.28, 0.03, −0.19)", "distance_to_the_next_valence_band_eV": 0.11}, "ground_state": {"method": "r²SCAN", "program": "dft", "energy_above_hull_meV_per_atom": 29, "magnetic_order": "none"}, "run_times": {"this_property": ["r²SCAN single point with band energies, 5 runs (16 atoms, 45 k-points): from 8 s (bands at 88 k-points) to 25 s (bands at 320 k-points) on 16 vCPUs (AMD EPYC), summing to 82 s.", "r²SCAN single point with band energies (16 atoms, 45 k-points, bands at 1 k-point): 11 s on 4 vCPUs (AMD EPYC).", "BoltzTraP2, band interpolation and Boltzmann transport (16 atoms, 7 bands, 602 irreducible k-points): 10 s on 4 vCPUs (AMD EPYC).", "Together these used 23 vCPU-minutes."]}}